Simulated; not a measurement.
{"formula": "VMo3P2", "space_group": "Immm", "property": "relaxed structure and formation energy", "method": {"name": "r²SCAN", "program": "dft", "known_error": "On compounds other than oxides and halides in our tests, it missed measured formation enthalpies by 0.06 eV per atom and volumes by 1.6% on average. Its competing phases and elements may have used any of our builds. Put on one zero, their energies agreed within 0.13 meV per atom in nine of ten, but about one magnetic run in fifty ended in another state."}, "notes": ["A learned potential took the relaxation's first steps, and DFT finished it. No distortion of lower symmetry was looked for, except any that an order of spins or orbitals brings, so the crystal may be unstable against one.", "The hull is built from a list of measured and predicted phases of these elements, in the same method. Most of those were relaxed by a learned potential and then loosely by DFT, which in a few left the potential's cell as it was.", "In our tests the cohesive energies of 22 transition metals missed by 0.4 eV per atom on average, and a compound carries its elements' errors in proportion.", "The states at the Fermi level are averaged over about 0.1 eV.", "A label such as Mo1 counts that element's sites, in the structure's order.", "The formation energy is relative to bcc V, bcc Mo and black P (measured enthalpies usually start from red P or else from white P, which lies higher).", "Our list of phases has no other structure of this formula, so none was compared."], "structure": {"cell": {"a": 3.147, "b": 4.02, "c": 13.001}, "sites": [["V", "2a", 0, 0, 0], ["Mo", "2c", 0.5, 0.5, 0], ["Mo", "4j", 0.5, 0, 0.3207], ["P", "4j", 0.5, 0, 0.1404]], "relaxed_in": "r²SCAN", "before_relaxation": {"source": "a calculated one from the Alexandria database", "space_group": "Immm", "cell": {"a": 3.152, "b": 4.054, "c": 13.069}, "sites": [["V", "2a", 0, 0, 0], ["Mo", "2c", 0.5, 0.5, 0], ["Mo", "4j", 0.5, 0, 0.32], ["P", "4j", 0.5, 0, 0.1401]]}}, "values": {"formation_energy_eV_per_atom": -0.502, "energy_above_hull_meV_per_atom": 76, "cohesive_energy_eV_per_atom": 5.22, "band_gap_eV": 0.0, "states_at_fermi_level_per_eV_per_atom": 0.49, "unenhanced_sommerfeld_coefficient_mJ_per_K2_per_mol_of_atoms": 1.16, "density_g_per_cm3": 8.09, "volume_Å3_per_atom": 13.7, "magnetic_order": "none", "dimensions_of_bonding": 3, "is_polar": false, "nearest_neighbours_Å": {"Mo–P": 2.34, "V–P": 2.41, "V–Mo": 2.55}, "neighbours": {"V": "4 P at 2.41 Å, 8 Mo (4 at 2.55 and 4 at 3.08 Å) and 2 V at 3.15 Å", "Mo1": "4 V at 2.55 Å, 4 P at 2.71 Å and 6 Mo (4 at 2.81 and 2 at 3.15 Å)", "Mo2": "5 P (1 at 2.34 and 4 at 2.60 Å), 8 Mo (2 at 2.81, 4 at 3.14 and 2 at 3.15 Å) and 2 V at 3.08 Å", "P": "7 Mo (1 at 2.34, 4 at 2.60 and 2 at 2.71 Å) and 2 V at 2.41 Å"}, "lowest_mixture_of_other_formulas": [{"formula": "Mo3P", "space_group": "I-42m", "share_of_atoms": 0.528, "formation_energy_eV_per_atom": -0.357, "structure_is_from": "the Materials Project"}, {"formula": "V12P7", "space_group": "P-6", "share_of_atoms": 0.264, "formation_energy_eV_per_atom": -0.916, "structure_is_from": "the Materials Project"}, {"formula": "MoP", "space_group": "P-6m2", "share_of_atoms": 0.208, "formation_energy_eV_per_atom": -0.709, "structure_is_from": "the Materials Project"}], "energy_above_that_mixture_meV_per_atom": 76}, "notes_on_the_results": {"notes": ["Through its 4 P, V shares edges with 2 V and 8 Mo, and corners with 12 Mo. Through its 4 P, Mo1 shares edges with 4 V and 6 Mo, and corners with 12 Mo (Mo–P–Mo 132 to 135°). Through its 5 P, Mo2 shares edges with 2 V and 10 Mo, and corners with 6 V and 10 Mo (Mo–P–Mo 132 to 158°).", "No lower state came from starting with parallel or opposed spins."]}, "run_times": {"relaxation_and_ground_state": ["The learned potential PET-OMat, first guess at the structure, which DFT may not use (6 atoms): 9 s on 4 vCPUs (AMD EPYC).", "r²SCAN single point, 8 runs: from 5 s (6 atoms, 392 k-points, light settings) to 18 s (12 atoms, 196 k-points, spin-polarised, light settings) on 4 vCPUs (Intel Xeon), summing to 85 s.", "r²SCAN single point, 3 runs (12 atoms, 240 k-points, spin-polarised, light settings): 10 to 12 s each on 16 vCPUs (Intel Xeon), summing to 33 s.", "r²SCAN relaxation (6 atoms, 480 k-points, 6 steps): 19 s on 4 vCPUs (Intel Xeon).", "r²SCAN single point with band energies (6 atoms, 560 k-points, bands at 420 k-points): 7 s on 16 vCPUs (Intel Xeon).", "Together these used 18 vCPU-minutes."]}}